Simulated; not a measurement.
{"formula": "NbCoSi", "space_group": "P4/nmm", "property": "Bader charges", "method": {"name": "r²SCAN, with Bader's analysis of the density", "program": "our DFT code", "known_error": "In our tests on over 100 crystals, our DFT code's and VASP's mean charges of an element differed by 0.01 e in the median, and by about 0.3 e at most, in perchlorates, where our DFT code's match a calculation with all the electrons."}, "notes": ["A Bader charge is not an oxidation state: in a salt it's usually smaller, and in an alloy it also counts how the atoms share the space.", "Our own script averages the atoms' charges, and gives any maximum of the density on a bond between two like atoms of a non-metal or metalloid to those atoms.", "Electrons between the atoms, as in an electride, count as an atom's unless the density has a maximum there.", "The remaining notes are on the crystal's structure and ground state.", "r²SCAN puts the magnetic metals Cr, Fe and Co too low in energy beside many of their compounds, so one that has been made can seem unstable, most of all where that element is among its competing phases."], "caution": "The crystal's structure or ground state is in some doubt; see the notes after the results.", "values": {"mean_charges_e": {"Nb": 1.08, "Co": -0.54, "Si": -0.54}, "mean_basin_volumes_Å3": {"Nb": 14.4, "Co": 11.4, "Si": 14.2}}, "structure": {"origin_choice": 2, "cell": {"a": 3.596, "c": 6.198}, "sites": [["Nb", "2c", 0.25, 0.25, 0.3411], ["Co", "2a", 0.75, 0.25, 0], ["Si", "2c", 0.25, 0.25, 0.7728]], "relaxed_in": "r²SCAN", "starting_structure": "a calculated one from the Alexandria database"}, "ground_state": {"method": "r²SCAN", "program": "our DFT code", "energy_above_hull_meV_per_atom": 45, "magnetic_order": "none"}, "notes_on_the_results": {"notes": ["The remaining notes are on the crystal's structure and ground state.", "The crystal lies 45 meV per atom above another structure of this formula, one from the Materials Project in space group Pnma."]}, "run_times": {"this_property": ["Our DFT code, r²SCAN single point with Bader charges (6 atoms, 1,152 k-points): 34 s on 4 vCPUs (Intel Xeon)."]}}